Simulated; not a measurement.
{"formula": "LuCoSi", "space_group": "Pnma", "property": "Bader charges", "method": {"name": "r²SCAN, with Bader's analysis of the density", "program": "our DFT code", "known_error": "In our tests on over 100 crystals, our DFT code's and VASP's mean charges of an element differed by 0.01 e in the median, and by about 0.3 e at most, in perchlorates, where our DFT code's match a calculation with all the electrons."}, "notes": ["A Bader charge is not an oxidation state: in a salt it's usually smaller, and in an alloy it also counts how the atoms share the space.", "Our own script averages the atoms' charges, and gives any maximum of the density on a bond between two like atoms of a non-metal or metalloid to those atoms.", "Electrons between the atoms, as in an electride, count as an atom's unless the density has a maximum there.", "The remaining notes are on the crystal's structure and ground state.", "r²SCAN can give a metal moments that are too large, or that the real one lacks, and can choose the wrong order."], "structure": {"cell": {"a": 6.66, "b": 4.096, "c": 6.905}, "sites": [["Lu", "4c", 0.0131, 0.25, 0.1946], ["Co", "4c", 0.3445, 0.25, 0.9337], ["Si", "4c", 0.1992, 0.25, 0.603]], "relaxed_in": "r²SCAN", "starting_structure": "a calculated one from the Materials Project"}, "values": {"mean_charges_e": {"Lu": 1.56, "Co": -0.75, "Si": -0.8}, "mean_basin_volumes_Å3": {"Lu": 13.8, "Co": 15.2, "Si": 18.1}}, "ground_state": {"method": "r²SCAN", "program": "our DFT code", "energy_above_hull_meV_per_atom": 0, "magnetic_order": "antiferromagnetic"}, "run_times": {"this_property": ["Our DFT code, r²SCAN single point with Bader charges (12 atoms, 504 k-points, spin-polarised): 2.5 min on 16 vCPUs (AMD EPYC)."]}}